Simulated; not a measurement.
{"formula": "KLiInF5", "space_group": "C2/c", "property": "effective masses", "method": {"name": "r²SCAN without spin–orbit coupling or phonons, as the bare bands' conductivity masses, averaged over each edge's carriers at 300 K", "program": "The DFT code and BoltzTraP2 26.3.1", "known_error": "We have no test on bands as narrow as its holes', whose masses depend strongly on the functional, and whose real carriers often hop as small polarons, while in our tests the electrons' masses of 12 semiconductors were 8% off HSE06's."}, "notes": ["A carrier's mass is the harmonic mean over directions.", "The distance to the next band is the least at one k-point, among the states within 0.1 eV of the edge.", "Values are capped at 50 mₑ. A heavier mass is only rough, and the interpolation's noise can make it far too light.", "Coordinates of k are in the reciprocal axes of the conventional cell.", "The remaining notes are on the crystal's structure and ground state.", "The gap of a halide in r²SCAN is typically 25 to 35% too narrow, by our tests."], "caution": "Some of these results are doubtful; see the notes after them.", "structure": {"cell": {"a": 7.118, "b": 9.656, "c": 7.87, "beta": 113.64}, "sites": [["K", "4e", 0, 0.34, 0.25], ["Li", "4e", 0, 0.6888, 0.25], ["In", "4a", 0, 0, 0], ["F", "4e", 0, 0.073, 0.25], ["F", "8f", 0.096, 0.196, 0.6084], ["F", "8f", 0.1991, 0.4343, 0.9104]], "relaxed_in": "r²SCAN", "starting_structure": "a calculated one from the Alexandria database"}, "values": {"electron_mass_mₑ": 0.7, "electron_masses_by_direction_mₑ": {"at 3° from c": 0.63, "at 3° from the normal to the bc plane": 0.74, "along b": 0.75}, "electron_density_of_states_mass_mₑ": 0.69, "effective_density_of_conduction_states_at_300_K_per_cm3": 1.5e+19, "conduction_bottom_at": "Γ", "distance_to_the_next_conduction_band_eV": 2.21, "hole_mass_mₑ": 11, "hole_masses_by_direction_mₑ": {"at 7° from the normal to the bc plane": 4.4, "along b": 38, "at 7° from c": "over 50"}, "hole_density_of_states_mass_mₑ": 23, "effective_density_of_valence_states_at_300_K_per_cm3": 2.8e+21, "valence_top_at": "near k = (0.35, 0, −0.56)", "distance_to_the_next_valence_band_eV": 0.0}, "ground_state": {"method": "r²SCAN", "program": "dft", "energy_above_hull_meV_per_atom": 13, "magnetic_order": "none"}, "notes_on_the_results": {"notes": ["Holes, whose edge lies at a point near k = (0.35, 0, −0.56): 4.43 mₑ at 7° from the normal to the bc plane, 38.3 along b and 61 at 7° from c, with a harmonic mean of 11.2. Their density-of-states mass, with all bands and valleys, is 23.0 mₑ. At the edge's own wavevector, the next band lies 0.11 eV lower. Among the states within 0.1 eV of the edge, that vertical distance falls to zero.", "HSE06 puts the valence top at zone-boundary point k = (0.5, 0.5, 0), so the holes' masses may differ from these."]}, "run_times": {"this_property": ["r²SCAN single point with band energies, 5 runs (16 atoms, 45 k-points): from 5 s (bands at 72 k-points) to 17 s (bands at 313 k-points) on 16 vCPUs (AMD EPYC), summing to 60 s.", "r²SCAN single point with band energies (16 atoms, 45 k-points, bands at 1 k-point): 8 s on 4 vCPUs (AMD EPYC).", "BoltzTraP2, band interpolation and Boltzmann transport (16 atoms, 13 bands, 609 irreducible k-points): 10 s on 4 vCPUs (Intel Xeon).", "Together these used 17 vCPU-minutes."]}}